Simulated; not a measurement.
{"title": "A matched pair for the selective deposition of HfO₂: Hf(NMe₂)₄, with SiMe₃(NMe₂) as the inhibitor, on W(110) and on chlorinated Si₃N₄", "precursor": "Hf(NMe₂)₄ [tetrakis(dimethylamido)hafnium]", "inhibitor": "SiMe₃(NMe₂) [(dimethylamino)trimethylsilane]", "co-reactant": "H₂O [water]", "series": ["Selective deposition: Hf(NMe₂)₄ [tetrakis(dimethylamido)hafnium], after SiMe₃(NMe₂) [(dimethylamino)trimethylsilane], on two surfaces. The first is bare W(110), and the second is each member in turn"], "method": "Plane-wave PAW DFT, on periodic slabs. Learned potentials quenched any glass and proposed the poses and paths, and r²SCAN+rVV10 refined the lowest, so it gives the structures, bond lengths and charges. The other functionals' energies are single points on those structures, with hybrids only where the slab has a gap. A lower pose or path may exist, and only a few sorts of first reaction were searched. On a layer those were up to three sorts at what is left of the surface, and one attack on the inhibitor.", "known_errors": "Such calculations failed our test of whether they predict a measured selectivity. A kinetic rule, which we fixed beforehand, turned their energies into a call of growth on one surface, on the other, or with no selectivity. It was right for 22 of 50 published cases (44%), where always saying “no selectivity” is right for 25. Of the 25 selective cases it got 6 and had 3 backwards, and it called 9 of the other 25 selective. Where all the functionals agreed it was right for 19 of 38. On 24 further cases it got 11, as does that same guess. This tests the slabs, the energies and that rule together, and says nothing of any one energy's accuracy. The simpler comparisons of rates that are given here weren't tested themselves, and neither they nor the methods' agreement should be read as a forecast of whether or where a film grows. Each surface is one small, ideal patch, which is taken to stay as it is. A rate is that of the most reactive site that was found, however scarce, so a face with few such sites can seem as reactive as one with many. Steps, grain boundaries, dirt, later reactions, the precursor's decomposition in the gas and the growth of nuclei are left out, so a ratio of first steps' rates isn't a film's selectivity. This method's transition states missed our check against measurements: r²SCAN+rVV10 put 18 of 19, mostly of small molecules on silicon and metals, lower against the gas than experiments do, and was off by 0.38 eV on average (76% of their mean size, or 3.7 decades in a rate at 250 °C), and rev-vdW-DF2 by 0.30 eV (59%). A second check judged r²SCAN+rVV10's mean errors by pass marks that we fixed beforehand. Its measurements are mostly of small molecules, and its desorptions mostly of weakly bound ones, near 200 K. The 55 free-energy barriers to desorption from metals were 22% off, mostly too high, which passes, but is no better than guessing one value for all (rev-vdW-DF2 was 30% off, mostly too low, and misses). Without Au and Ag r²SCAN+rVV10's error is 32%, which would miss. The 31 on bare oxides and graphite were 18% off, which passes (rev-vdW-DF2 was 29% off, and misses). The 20 prefactors of desorption were 1.5 decades off, mostly too high, which only just passes, but is no better than guessing one value for all. The 16 free-energy barriers to a first reaction on metals were 26% off, mostly too low, which misses (rev-vdW-DF2 was 26% off, mostly too low, and misses). The 14 free-energy barriers to a layer's decomposition on metals were 51% off, mostly too high, which misses, and is no better than guessing one value for all (rev-vdW-DF2 was 50% off, and misses). The worst was four times too high, in a perfect layer that left its fragments no free site, and 3 more layers gave no value. The 10 chances that a precursor reacts at a collision were 4.2 decades off, too high in 8, which misses, and is no better than guessing one value for all (rev-vdW-DF2 was 4.0 decades off, too high in 8, and misses). About half of those references are our estimates from the dose that saturates a face, whereas the calculation is for its best site. The 12 chances that H₂ or CH₄ reacts at a collision with a metal were 1.6 decades off, too high in 12, which passes (rev-vdW-DF2 was 1.0 decades off, too high in 10, and passes). The 43 full layers' densities were 27% off, which misses. On metals the outcome was right for 42 of 43 molecules that react on heating, and 18 of 27 that leave whole, which misses. Another 5 of its slowest cases hadn't ended. No rate was checked for a precursor of Mo, Ru or Hf, on a native oxide, or for any precursor on a layer.", "definitions": "Energies are electronic ones, in eV, with no zero-point term. A binding energy, a top and a reaction energy count from the surface and the molecule apart, and are negative where they lie lower. A reaction's top is its highest saddle, or what stands in for one, and its products may lie higher still. Its barrier is that top above the whole molecule's bound state, as it's given. No barrier was searched between that state and the gas or a path's start, so the desorption barrier is taken as the binding's size. A reaction's values are those of the site where its path was followed, and its product may lie lower at another. A table of the fastest reaction's rates takes each method's own fastest at each temperature. But on a layer each reaction's way in from the gas was followed too, and gives the top where it's the harder step. A layer's loss counts from the intact layer, with any co-reactant apart. It's that of one of the better-held molecules, so a weaker one may go sooner, and the last ones later. A method that has no value for it is given r²SCAN+rVV10's in the fates. Those and the uptakes are a freshly dosed layer's, before any co-reactant. A star marks what is bound to the surface, and ·H a molecule or ligand that has taken up a hydrogen.", "rates": {"about": "Rates are by transition-state theory, from each named method's energies on r²SCAN+rVV10's structures, with a value for each temperature. The spread is the range of the methods' logarithms. rev-vdW-DF2 and optB88-vdW are close kin, so their agreement shows little. Gases are ideal, with their translation, rigid rotation, symmetry number and spin. Calculated vibrations are r²SCAN+rVV10's harmonic ones, of the whole molecule and of the surface's light atoms that it engages. A small imaginary one counts as real, and any under 50 cm⁻¹ is raised to that. Estimated vibrations come from a rule of ours, which turns a gas's rigid motions into soft vibrations and is fitted to calculated ones, so their prefactors are only typical ones. On 919 calculated states, most of them outside that fit, it misses the free energy's thermal part by 12% on average (about 13-fold in a rate at 280 °C), and by far more with bulky ligands, so it's shifted to match a like calculated state where there is one. For a bulky precursor that is bonded or reacting on an insulator's layer, that shift instead comes from fits of ours to how tightly its structure is held, made on about 4,000 calculated states. With each face left out in turn, they miss those states' thermal part by 5% on average (about threefold in a rate at 250 °C). They're less sure in the most crowded states, and at a top that is no saddle. On a conductor's layer the same fits are used, and are less sure, since they were made on insulators. They're corrected there by half of their mean miss on the clean face, for that precursor or else for others. Every site is taken to cover 0.2 nm², to match the calculated one, to ignore its neighbours and to trap each molecule that strikes it while it's empty. Desorption follows from that by detailed balance. “At once” marks a constant over kT/h, about 10¹³ s⁻¹, where this theory fails and no spread is given. A reaction's rate is how fast an unreacted site is converted for good, if that were its only reaction. A product can fall back until its by-product leaves, or until a further step uses it up, which is assumed to take a second. Only the time that a site spends unreacted is counted, so a rate can exceed that step's. A layer's group that leaves as a molecule counts as lost only once it's in the gas. An H atom that splits off an arriving molecule on a metal is assumed not to return. The rate includes the wait for a molecule, so it can't exceed the collisions, and methods that all reach that limit may still differ on the barrier. Tunnelling, other conformers and a weakly bound molecule's free gliding are left out, so the spread isn't the whole error. These are single steps on an ideal face, and not rates of growth.", "celsius": [150, 250, 350], "pressures_Pa": {"precursor": 10, "inhibitor": 100, "co-reactant": 100}}, "surfaces": {"W(110)": {"is": "bare W(110)", "work_function_eV": {"r²SCAN+rVV10": 4.99}}, "chlorinated Si₃N₄": {"is": "β-Si₃N₄(0001) with 6.0 Cl and 6.0 NH per nm²", "note": "The crystal's own narrow channels run straight through the slab, to its held back. Its lowest empty level lies at its back.", "slab's_band_edges_from_the_vacuum_eV": {"r²SCAN+rVV10": {"highest_filled": -6.46, "lowest_empty": -1.82}, "HSE06-D3(BJ)": {"highest_filled": -7.08, "lowest_empty": -2.04}}}}, "precursor_on_the_clean_surfaces": {"W(110)": {"cell": "1.13 nm², 64 atoms before the gas, 3×3 k-points and 510 eV", "whole_molecule": {"held_by": "3 bonds between its Hf and the face's W and 3 bonds between its N and the face's W", "shortest_distances_Å": {"its Hf to the face's W": 2.97, "its N to the face's W": 2.3}, "its_most_stretched_bond": "Hf–N, by 7%", "bader_charge_of_the_bound_molecule_e": -0.37, "binding_energy_eV": {"r²SCAN+rVV10": -4.02, "rev-vdW-DF2": -3.41, "optB88-vdW": -3.36, "spread": "0.66 eV (16%)"}, "vibrations": "calculated", "desorption": {"log10_prefactor_per_second_at_250_C": 23.8, "log10_rate_constant_per_second": {"r²SCAN+rVV10": [-23.7, -14.6, -8.5], "rev-vdW-DF2": [-16.6, -8.8, -3.6], "optB88-vdW": [-15.9, -8.3, -3.2], "spread": [7.8, 6.3, 5.3]}}}, "fastest_reaction_by_r²SCAN+rVV10_at_250_C": {"equation": "Hf(NMe₂)₄ → C₈H₂₃HfN₄* + H*, by C–H scission", "sort": "scission of one of its C–H bonds", "lengths_at_its_top_Å": {"C–H, parting": 1.48}, "bader_charge_of_the_gas's_atoms_at_its_end_e": -1.24, "barrier_eV": {"r²SCAN+rVV10": 0.4, "rev-vdW-DF2": 0.37, "optB88-vdW": 0.44, "spread": "0.07 eV (18%)"}, "vibrations": "calculated", "log10_prefactor_per_second_at_250_C": 13.2}, "log10_rate_of_the_fastest_reaction_per_site_per_second": {"r²SCAN+rVV10": [4.1, 4.1, 4.0], "rev-vdW-DF2": [4.1, 4.1, 4.0], "optB88-vdW": [4.1, 4.1, 4.0], "spread": [0.0, 0.0, 0.0]}, "other_reactions": [{"equation": "Hf(NMe₂)₄ → Hf(NMe₂)₃* + NMe₂*", "doubts": ["Some of these results are doubtful; see the notes after them."], "notes_on_the_results": {"doubts": ["At 250 °C its product mostly falls back.", "One of its bonds parts where no saddle was located, so its saddle is that of another stage."]}}]}, "chlorinated Si₃N₄": {"cell": "1.50 nm², 141 atoms before the gas, 1×1 k-points and 510 eV", "whole_molecule": {"held_by": "no bond or hydrogen bond, going by distances", "shortest_distances_Å": {"its H to the face's Cl": 2.81}, "bader_charge_of_the_bound_molecule_e": 0.01, "binding_energy_eV": {"r²SCAN+rVV10": -0.61, "rev-vdW-DF2": -0.52, "optB88-vdW": -0.79, "HSE06-D3(BJ)": -0.69, "ωB97M-V": -0.69, "spread": "0.27 eV (44%)"}, "vibrations": "calculated", "desorption": {"log10_rate_constant_per_second": {"r²SCAN+rVV10": ["at once", "at once", "at once"], "rev-vdW-DF2": ["at once", "at once", "at once"], "optB88-vdW": [11.0, 12.6, "at once"], "HSE06-D3(BJ)": [12.2, "at once", "at once"], "ωB97M-V": [12.1, "at once", "at once"]}}}, "fastest_reaction_by_r²SCAN+rVV10_at_250_C": {"equation": "Cl* + Hf(NMe₂)₄ → NMe₂* + HfCl(NMe₂)₃", "sort": "a swap of its NMe₂ for the face's Cl", "lengths_at_its_top_Å": {"Cl–Si, parting": 2.32, "Hf–Cl, forming": 2.73, "N–Si, forming": 2.37}, "barrier_eV": {"r²SCAN+rVV10": 2.0, "rev-vdW-DF2": 2.03, "optB88-vdW": 2.03, "HSE06-D3(BJ)": 2.09, "ωB97M-V": 1.94, "spread": "0.15 eV (7%)"}, "top_eV": {"r²SCAN+rVV10": 1.39, "rev-vdW-DF2": 1.51, "optB88-vdW": 1.24, "HSE06-D3(BJ)": 1.41, "ωB97M-V": 1.25, "spread": "0.27 eV (19%)"}, "reaction_energy_with_the_by_product_in_the_gas_eV": {"r²SCAN+rVV10": -0.88, "rev-vdW-DF2": -0.76, "optB88-vdW": -0.81, "HSE06-D3(BJ)": -0.83, "ωB97M-V": -0.94, "spread": "0.18 eV (20%)"}, "desorption_barrier_of_the_by_product_eV": {"r²SCAN+rVV10": 0.56, "rev-vdW-DF2": 0.5, "optB88-vdW": 0.72, "HSE06-D3(BJ)": 0.66, "ωB97M-V": 0.64, "spread": "0.22 eV (39%)"}, "vibrations": "calculated", "log10_prefactor_per_second_at_250_C": 8.6}, "log10_rate_of_the_fastest_reaction_per_site_per_second": {"r²SCAN+rVV10": [-24.7, -21.2, -18.9], "rev-vdW-DF2": [-26.1, -22.4, -19.9], "optB88-vdW": [-22.9, -19.8, -17.7], "HSE06-D3(BJ)": [-24.9, -21.4, -19.0], "ωB97M-V": [-23.1, -19.9, -17.8], "spread": [3.2, 2.6, 2.2]}}}, "inhibitor_on_the_clean_surfaces": {"W(110)": {"cell": "1.13 nm², 64 atoms before the gas, 3×3 k-points and 510 eV", "whole_molecule": {"held_by": "1 bond between its N and the face's W", "shortest_distances_Å": {"its N to the face's W": 2.41}, "its_most_stretched_bond": "Si–N, by 6%", "bader_charge_of_the_bound_molecule_e": -0.08, "binding_energy_eV": {"r²SCAN+rVV10": -1.38, "rev-vdW-DF2": -1.11, "optB88-vdW": -1.14, "spread": "0.27 eV (20%)"}, "vibrations": "calculated", "desorption": {"log10_prefactor_per_second_at_250_C": 19.1, "log10_rate_constant_per_second": {"r²SCAN+rVV10": [3.1, 6.2, 8.3], "rev-vdW-DF2": [6.4, 8.8, 10.5], "optB88-vdW": [6.1, 8.6, 10.2], "spread": [3.3, 2.6, 2.2]}}}, "fastest_reaction_by_r²SCAN+rVV10_at_250_C": {"equation": "SiMe₃(NMe₂) → C₅H₁₄NSi* + H*, by C–H scission", "doubts": ["Some of these results are doubtful; see the notes after them."], "sort": "scission of one of its C–H bonds", "lengths_at_its_top_Å": {"C–H, parting": 1.39}, "bader_charge_of_the_gas's_atoms_at_its_end_e": -1.13, "barrier_eV": {"r²SCAN+rVV10": 0.32, "rev-vdW-DF2": 0.34, "optB88-vdW": 0.43, "spread": "0.11 eV (34%)"}, "vibrations": "calculated", "log10_prefactor_per_second_at_250_C": 12.1, "notes_on_the_results": {"doubts": ["Its reaction energy is that of a lower form of the product, to which no way was calculated."]}}, "log10_rate_of_the_fastest_reaction_per_site_per_second": {"r²SCAN+rVV10": [5.4, 5.3, 5.3], "rev-vdW-DF2": [5.4, 5.3, 4.8], "optB88-vdW": [5.4, 5.2, 4.4], "spread": [0.0, 0.1, 0.9]}, "other_reactions": [{"equation": "SiMe₃(NMe₂) → SiMe₃* + NMe₂*", "doubts": ["Some of these results are doubtful; see the notes after them."], "notes_on_the_results": {"doubts": ["No path was found.", "On its path the molecule comes near its periodic image, so the values include that contact."]}}]}, "chlorinated Si₃N₄": {"cell": "1.50 nm², 141 atoms before the gas, 1×1 k-points and 510 eV", "whole_molecule": {"held_by": "no bond or hydrogen bond, going by distances", "shortest_distances_Å": {"its N to the face's Cl": 3.1}, "bader_charge_of_the_bound_molecule_e": 0.01, "binding_energy_eV": {"r²SCAN+rVV10": -0.41, "rev-vdW-DF2": -0.39, "optB88-vdW": -0.57, "HSE06-D3(BJ)": -0.49, "ωB97M-V": -0.47, "spread": "0.18 eV (44%)"}, "vibrations": "calculated", "desorption": {"log10_rate_constant_per_second": {"r²SCAN+rVV10": [12.8, "at once", "at once"], "rev-vdW-DF2": ["at once", "at once", "at once"], "optB88-vdW": [10.9, 12.0, 12.7], "HSE06-D3(BJ)": [11.8, 12.7, "at once"], "ωB97M-V": [12.1, 12.9, "at once"]}}}, "fastest_reaction_by_r²SCAN+rVV10_at_250_C": {"equation": "Cl* + SiMe₃(NMe₂) → NMe₂* + SiMe₃Cl", "doubts": ["Some of these results are doubtful; see the notes after them."], "sort": "a swap of its NMe₂ for the face's Cl", "lengths_at_its_top_Å": {"Cl–Si, parting": 3.86, "Si–N, parting": 1.92, "Si–Cl, forming": 3.35, "N–Si, forming": 2.57}, "barrier_eV": {"r²SCAN+rVV10": 3.67, "rev-vdW-DF2": 3.54, "optB88-vdW": 3.54, "HSE06-D3(BJ)": 3.83, "ωB97M-V": 3.74, "spread": "0.29 eV (8%)"}, "top_eV": {"r²SCAN+rVV10": 3.26, "rev-vdW-DF2": 3.15, "optB88-vdW": 2.97, "HSE06-D3(BJ)": 3.34, "ωB97M-V": 3.28, "spread": "0.37 eV (11%)"}, "reaction_energy_with_the_by_product_in_the_gas_eV": {"r²SCAN+rVV10": -0.23, "rev-vdW-DF2": -0.18, "optB88-vdW": -0.22, "HSE06-D3(BJ)": -0.21, "ωB97M-V": -0.29, "spread": "0.11 eV (48%)"}, "desorption_barrier_of_the_by_product_eV": {"r²SCAN+rVV10": 0.31, "rev-vdW-DF2": 0.3, "optB88-vdW": 0.43, "HSE06-D3(BJ)": 0.39, "ωB97M-V": 0.36, "spread": "0.13 eV (42%)"}, "vibrations": "calculated", "log10_prefactor_per_second_at_250_C": 7.9, "notes_on_the_results": {"doubts": ["One of its bonds parts where no saddle was located, so its saddle is that of another stage."]}}, "log10_rate_of_the_fastest_reaction_per_site_per_second": {"r²SCAN+rVV10": [-43.6, -35.9, -30.7], "rev-vdW-DF2": [-42.3, -34.8, -29.8], "optB88-vdW": [-40.2, -33.1, -28.4], "HSE06-D3(BJ)": [-44.6, -36.7, -31.4], "ωB97M-V": [-43.8, -36.1, -30.8], "spread": [4.4, 3.6, 3.0]}}}, "inhibitor_layers": {"W(110)": {"form": "a layer of SiC₅H₁₄N from SiMe₃(NMe₂), held by C–W and N–W bonds (SiMe₃(NMe₂) → SiC₅H₁₄N* + ½ H₂)", "molecules_in_the_cell": 3, "molecules_per_nm2": 2.0, "height_Å": 5.4, "bonds_to_the_face": {"Si–W": {"for_each_molecule": 0.3, "mean_Å": 3.18}, "C–W": {"for_each_molecule": 2.3, "mean_Å": 2.36}, "N–W": {"for_each_molecule": 1.0, "mean_Å": 2.4}}, "share_of_the_face_hidden_from_above": 0.84, "widest_opening_from_above_Å": 1.4, "widest_opening_with_one_missing_Å": 7.0, "energy_of_adding_the_first_eV": {"r²SCAN+rVV10": -1.63, "rev-vdW-DF2": -1.39, "optB88-vdW": -1.34, "spread": "0.29 eV (18%)"}, "loss_by_heat": {"equation": "C₅H₁₄NSi* → CH₂* + C₄H₁₂NSi*", "doubts": ["Only the scission of one of each molecule's Si–C bonds was searched. Its other bonds may part far sooner.", "Some of these results are doubtful; see the notes after them."], "vibrations": "calculated and estimated", "log10_rate_of_crossing_its_top_per_molecule_per_second": {"r²SCAN+rVV10": [10.7, 11.0, 11.3], "rev-vdW-DF2": [10.5, 10.9, 11.1], "optB88-vdW": [9.7, 10.2, 10.6], "spread": [1.0, 0.8, 0.7]}, "notes_on_the_results": {"doubts": ["By r²SCAN+rVV10 at 250 °C its product mostly falls back, so its rate of crossing is an upper limit on its decomposing by this path.", "In C₅H₁₄NSi* → CH₂* + C₄H₁₂NSi* nothing was followed to the gas. Its products lie where the path ended, which may be far above their lowest places. So the molecule may decompose nearly as fast as it crosses that top."]}}, "loss_by_H₂O": {"equation": "C₅H₁₄NSi* + H₂O → SiMe₃(NMe₂) + OH*", "doubts": ["Some of these results are doubtful; see the notes after them."], "reaction_energy_with_the_by_product_in_the_gas_eV": {"r²SCAN+rVV10": 0.43, "rev-vdW-DF2": 0.32, "optB88-vdW": 0.3, "spread": "0.13 eV (30%)"}, "the_same_with_the_product_settled_to_a_lower_form_which_the_rates_do_not_use_eV": {"r²SCAN+rVV10": 0.1, "rev-vdW-DF2": 0.02, "optB88-vdW": 0.02, "spread": "0.08 eV (80%)"}, "vibrations": "calculated", "log10_rate_per_molecule_per_second": {"r²SCAN+rVV10": [-1.4, -0.8, -0.4], "rev-vdW-DF2": [-1.6, -1.0, -0.5], "optB88-vdW": [-0.6, -0.1, 0.2], "spread": [1.0, 0.9, 0.7]}, "notes_on_the_results": {"doubts": ["The layer is crowded, in that its weakest molecule gains 0.3 eV less than a lone one in r²SCAN+rVV10. Any one molecule's loss can relieve that, so a fast loss may only thin the layer."]}}}, "chlorinated Si₃N₄": {"no_layer": "No layer was built, since by r²SCAN+rVV10 the whole molecule leaves within a second even at 100 °C, and no reaction that was found would leave a lasting product within an hour at 1 kPa and up to 400 °C."}}, "precursor_on_a_layer_with_one_molecule_missing": {"W(110)": {"note": "These take the layer as given, though r²SCAN+rVV10 doesn't show it to stay at 150 or 250 or 350 °C.", "cell": "1.48 nm², with 126 atoms in the slab and its layer, 2×2 k-points and a cutoff of 510 eV", "not_searched": ["No further reaction was searched, since in the learned potential the precursor reacts freely with the face itself."], "whole_molecule": {"held_by": "bonding of its Hf to the face's W and bonding of its N to the face's W", "shortest_distances_Å": {"its Hf to the face's W": 2.97}, "height_of_its_Hf_above_the_undisturbed_layer's_highest_heavy_atom_Å": -2.2, "bader_charge_of_the_bound_molecule_e": -0.47, "binding_energy_eV": {"r²SCAN+rVV10": -2.35, "rev-vdW-DF2": -1.78, "optB88-vdW": -1.86, "spread": "0.57 eV (24%)"}, "vibrations": "estimated", "desorption": {"log10_prefactor_per_second_at_250_C": 25.2, "log10_rate_constant_per_second": {"r²SCAN+rVV10": [-2.1, 3.1, 6.6], "rev-vdW-DF2": [4.7, 8.7, 11.3], "optB88-vdW": [3.8, 7.9, 10.7], "spread": [6.8, 5.6, 4.7]}}}, "fastest_reaction_by_r²SCAN+rVV10_at_250_C": {"equation": "Hf(NMe₂)₄ → C₈H₂₃HfN₄* + H*, by C–H scission", "doubts": ["Some of these results are doubtful; see the notes after them."], "sort": "scission of one of its C–H bonds", "lengths_at_its_top_Å": {"C–H, parting": 1.37}, "barrier_eV": {"r²SCAN+rVV10": 0.35, "rev-vdW-DF2": 0.31, "optB88-vdW": 0.34, "spread": "0.04 eV (11%)"}, "vibrations": "estimated", "log10_prefactor_per_second_at_250_C": 13.7, "notes_on_the_results": {"doubts": ["Its saddle wasn't followed down to the reactants and the products."]}}, "log10_rate_of_the_fastest_reaction_per_site_per_second": {"r²SCAN+rVV10": [4.1, 4.1, 4.0], "rev-vdW-DF2": [4.1, 4.1, 3.8], "optB88-vdW": [4.1, 4.1, 4.0], "spread": [0.0, 0.0, 0.2]}}}, "comparison": {"about": "These are calculated steps on ideal slabs, and no forecast of whether or where a film grows, even where the methods agree. A rule that we built on such steps called 22 of 50 published cases of selective deposition rightly (44%), where always saying “no selectivity” gets 25. What follows comes from the same states as the rates above. The precursor's uptake is how often an empty site gains it for at least a second. Where the bound molecule stays that long, every collision is assumed to count, less any that a calculated saddle before that state turns back. Otherwise it's the collisions times the chance of its likeliest reaction that leaves its central atom there. It has a range where a product can fall back or carry that atom off, or where the whole molecule, if it ignored its neighbours, would fill most sites but leaves within a second, as the further step that uses that state up takes a second or no time. Where r²SCAN+rVV10 has a by-product leave within that second, its calculated exit is the further step, and gives no range. By our own criterion the inhibitor stays where a lone molecule takes the layer's form within 100 s at 100 Pa, and then can't return to the gas within a second. A form that loses an H to a metal, or an acidic one to a bare metallic nitride's N or a metal's adsorbed O (whose hop to the metal is assumed), stays instead unless it's over 0.2 eV uphill in free energy, with that H adsorbed or gone as H₂ at 0.1 Pa, and always where we lack the H's energy. The layer is then taken to be complete, unless heat removes one of its molecules, or takes one over the top of a scission on a metal (other than a β hydrogen's), within a second, which may only thin it, and the precursor then has no rate. Nor has it where a form that wouldn't last crosses such a top, or loses one of two fragments other than H, sooner than it returns to the gas. Otherwise, where no form stays the surface is taken to be clean, though a few molecules may still break there, and where only another form does, whose layer wasn't calculated, the precursor has no rate. A layer is full by our own cut-off on what a further molecule gains, and a missing molecule's site is as it was before the inhibitor came. Further bonds, cross-links and reactions of a molecule's leftover ligands are left out, and only a few sorts of loss were searched. A form that has given off a by-product is assumed not to return, though on a hydroxylated oxide it might, by taking a neighbouring OH's proton.", "the_inhibitor's_fate": {"W(110)": {"note": "These leave out a possible way of decomposing, which wasn't searched.", "r²SCAN+rVV10": ["thins or decomposes", "thins or decomposes", "thins or decomposes"], "rev-vdW-DF2": ["thins or decomposes", "thins or decomposes", "thins or decomposes"], "optB88-vdW": ["thins or decomposes", "thins or decomposes", "thins or decomposes"]}, "chlorinated Si₃N₄": {"r²SCAN+rVV10": ["reacts too slowly to stay", "reacts too slowly to stay", "reacts too slowly to stay"], "rev-vdW-DF2": ["reacts too slowly to stay", "reacts too slowly to stay", "reacts too slowly to stay"], "optB88-vdW": ["reacts too slowly to stay", "reacts too slowly to stay", "reacts too slowly to stay"], "HSE06-D3(BJ)": ["reacts too slowly to stay", "reacts too slowly to stay", "reacts too slowly to stay"], "ωB97M-V": ["reacts too slowly to stay", "reacts too slowly to stay", "reacts too slowly to stay"]}}, "at_250_C": {"the inhibitor": "By r²SCAN+rVV10, on W(110) the inhibitor thins or decomposes, and on chlorinated Si₃N₄ it reacts too slowly to stay. On W(110) heat breaks up a better-held molecule of the layer in very roughly 10^-11 s (C₅H₁₄NSi* → CH₂* + C₄H₁₂NSi*, -0.3 eV), though its fragments may rejoin. What that leaves can differ from the calculated gap. On W(110) H₂O removes a better-held molecule of the layer in about 10^1 s (C₅H₁₄NSi* + H₂O → SiMe₃(NMe₂) + OH*, +0.4 eV), which may only thin it, as it's crowded. What that leaves can differ from the calculated gap.", "without the inhibitor": "By r²SCAN+rVV10, on W(110) the precursor binds by 4.0 eV and stays, and is assumed to be taken up at every collision, which is an upper limit, as any barrier on its way in is left out. On chlorinated Si₃N₄ the precursor soon desorbs, and has no reaction, as far as our few DFT runs show, that leaves its central atom there."}}, "run_times": {"about": "Measured hours of all the calculations that this pair draws on, most of which other records share. A card is a GPU.", "programs": ["dft", "dft", "PET-MAD-S 1.6.0", "dft-python", "simple-dftd3 1.7"], "r²SCAN+rVV10": {"core_hours": 1470.62}, "rev-vdW-DF2": {"core_hours": 105.49}, "optB88-vdW": {"core_hours": 106.74}, "HSE06-D3(BJ)": {"core_hours": 21.77, "card_hours": 0.01}, "ωB97M-V": {"core_hours": 102.68, "card_hours": 0.01}, "searches, and other runs": {"core_hours": 524.99, "card_hours": 0.27}}}